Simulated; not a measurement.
{"formula": "Y4Pd3Al", "space_group": "Pmm2", "property": "orbital make-up of the electronic states", "method": {"name": "r²SCAN, with Löwdin's projections of the states", "program": "our DFT code", "known_error": "In our tests on 61 crystals, our DFT code and VASP agreed within 0.05 eV on a centre and 1 point on a share nine times in ten, but another choice of orbitals often changes a share by 10 to 60% of itself, and typically moves a centre by 0.1 eV, or by 0.3 for an early metal's d and 0.7 for a metal's p."}, "notes": ["Our DFT code projects the states on free atoms' orbitals, made orthogonal by Löwdin's method, and our own script averages over energy, so counts and shares are approximate.", "A shell's centre is the mean energy of the middle 80% of its filled states, over all its element's atoms, and its marks are the means around their 10% and 90% points. Its count includes its share of the bonds, so a formally empty shell has one too.", "Energies are from the Fermi level, and states are counted down to −12 eV, or −17 for Y 4d and Al 3p. A shell may have gaps between its marks, so its centre is a mean and needn't be a level. Weight in a distant band can pull a mark far out, and the centre too.", "Densities of states are of both spins, and are converged to about 5%, except beside narrow peaks and in dips. Those at the Fermi level are averaged over about 0.1 eV, so beside a steep edge they take in its tail.", "The rest of the states lies in shells that aren't named, such as most elements' outer s, or in no orbital, as between the atoms. Most metals' empty p shells aren't projected on, so their neighbours' counts and shares take in part of that weight.", "The d shell of Y is wide enough to take in part of the neighbours' states, so its weight in the filled states and at the Fermi level can be too high."], "structure": {"cell": {"a": 3.796, "b": 4.49, "c": 10.798}, "sites": [["Y", "1a", 0, 0, 0], ["Y", "1b", 0, 0.5, 0.2936], ["Y", "1c", 0.5, 0, 0.5091], ["Y", "1d", 0.5, 0.5, 0.7773], ["Pd", "1a", 0, 0, 0.7251], ["Pd", "1b", 0, 0.5, 0.5605], ["Pd", "1c", 0.5, 0, 0.2194], ["Al", "1d", 0.5, 0.5, 0.0721]], "relaxed_in": "r²SCAN", "starting_structure": "a calculated one from the Alexandria database"}, "values": {"filled_shells": {"Y 4d": {"electrons_per_atom": 1.9, "centre_eV": -2.07, "lower_mark_eV": -4.4, "upper_mark_eV": -0.3}, "Pd 4d": {"electrons_per_atom": 9.3, "centre_eV": -3.46, "lower_mark_eV": -4.3, "upper_mark_eV": -2.5}, "Al 3p": {"electrons_per_atom": 2.4, "centre_eV": -1.9, "lower_mark_eV": -4.1, "upper_mark_eV": -0.4}}, "states_at_the_fermi_level_per_eV_per_atom": 0.64, "mean_states_per_eV_per_atom_in_ranges_from_the_fermi_level": {"−1.5 to 0 eV": 0.55, "−0.3 to 0 eV": 0.58, "0 to 0.3 eV": 0.85, "0 to 1.5 eV": 0.86}, "shares_at_the_fermi_level_percent": {"Y 4d": 64, "Al 3p": 11, "Pd 4d": 6, "the rest": 20}, "states_at_the_fermi_level_per_eV_per_atom_of_its_element": {"Y 4d": 0.82, "Pd 4d": 0.095, "Al 3p": 0.57}}, "ground_state": {"method": "r²SCAN", "program": "our DFT code", "energy_above_hull_meV_per_atom": 25, "magnetic_order": "none"}, "notes_on_the_results": {"notes": ["Within 1.5 eV of the Fermi level the density of states, per eV and atom and averaged over about 0.1 eV, is highest (1.02) at +0.25 eV. Within 1.5 eV of the Fermi level it is lowest (0.27) at the lower end of that range."]}, "run_times": {"this_property": ["Our DFT code, r²SCAN single point with density of states (8 atoms, 288 k-points, 1,530-point k-mesh for the density of states): 40 s on 16 vCPUs (AMD EPYC)."]}}